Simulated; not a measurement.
{"formula": "LaC2", "space_group": "C2/c", "property": "relaxed structure and formation energy", "method": {"name": "r²SCAN", "program": "dft", "known_error": "On alloys and other crystals with few anions or none in our tests, it missed measured formation enthalpies by 0.05 eV per atom and volumes by 1.5% on average. Its competing phases and elements may have used any of our builds. Put on one zero, their energies agreed within 0.13 meV per atom in nine of ten, but about one magnetic run in fifty ended in another state."}, "notes": ["A learned potential took the relaxation's first steps, and DFT finished it. No distortion of lower symmetry was looked for, except any that an order of spins or orbitals brings, so the crystal may be unstable against one.", "The hull is built from a list of measured and predicted phases of these elements, in the same method. Most of those were relaxed by a learned potential and then loosely by DFT, which in a few left the potential's cell as it was.", "The states at the Fermi level are averaged over about 0.1 eV."], "values": {"formation_energy_eV_per_atom": -0.324, "energy_above_hull_meV_per_atom": 0, "cohesive_energy_eV_per_atom": 6.71, "band_gap_eV": 0.0, "states_at_fermi_level_per_eV_per_atom": 0.28, "unenhanced_sommerfeld_coefficient_mJ_per_K2_per_mol_of_atoms": 0.67, "density_g_per_cm3": 5.22, "volume_Å3_per_atom": 17.28, "magnetic_order": "none", "dimensions_of_bonding": 3, "is_polar": false, "nearest_neighbours_Å": {"C–C": 1.28, "La–C": 2.59}, "neighbours": {"La": "10 C at 2.59 to 3.01 Å and 6 La (2 at 3.96 and 4 at 4.08 Å)", "C": "1 C at 1.28 Å and 5 La at 2.59 to 3.01 Å"}, "lowest_mixture_of_other_formulas": [{"formula": "La4C7", "space_group": "P2_1/c", "share_of_atoms": 0.815, "formation_energy_eV_per_atom": -0.325, "structure_is_by_analogy": true}, {"formula": "LaC4", "space_group": "C2/m", "share_of_atoms": 0.185, "formation_energy_eV_per_atom": -0.221, "structure_is_from": "our own calculations"}], "energy_above_that_mixture_meV_per_atom": -19}, "measured": ["Measured on LaC2 (phase not stated): band gap 0 eV (a metal, no gap).", "Measured on LaC2 (I4/mmm): band gap 0 eV (a metal, no gap).", "Measured on C2La (tI6 (CaC2 type), I4/mmm): band gap 0 eV (a metal, no gap).", "Measured on LaC2 (tetragonal, I4/mmm): density 5.29 g/cm³ (298 K).", "Measured on LaC2 (C11 type, tetragonal, I4/mmm): density 5.3 g/cm³.", "Measured on LaC2 (CaC2 type, I4/mmm): density 5.32 g/cm³.", "Measured on LaC2 (I4/mmm): formation enthalpy -17 kcal/mol, or -0.246 eV/atom (298 K).", "Measured on LaC2 (I4/mmm): formation enthalpy -17 kcal/mol (298 K).", "Measured on LaC2 (I4/mmm): volume 16.95 Å³/atom (diffraction)."], "structure": {"cell": {"a": 6.865, "b": 4.402, "c": 7.116, "beta": 105.36}, "sites": [["La", "4e", 0, 0.1972, 0.25], ["C", "8f", 0.2055, 0.3636, 0.9501]], "relaxed_in": "r²SCAN", "before_relaxation": {"source": "a calculated one from the Alexandria database", "space_group": "C2/c", "cell": {"a": 6.839, "b": 4.41, "c": 7.11, "beta": 105.22}, "sites": [["La", "4e", 0, 0.198, 0.25], ["C", "8f", 0.205, 0.3645, 0.9501]]}}, "notes_on_the_results": {"notes": ["Through its 10 C, La shares faces with 6 La, and edges with 10 La.", "The formation energy is relative to double hcp La and graphite.", "Another structure of this formula, a measured one (COD 4124622) in space group I4/mmm, lies 2 meV per atom above the crystal, which counts as a tie, and has nearly the same volume.", "The relaxed crystal is itself among the listed phases, one from Alexandria.", "No lower state came from starting with parallel spins.", "Its electrons could fill whole bands, but these overlap the next by at least 1.31 eV."]}, "run_times": {"relaxation_and_ground_state": ["The learned potential PET-MAD, first guess at the structure, which DFT may not use (6 atoms): 16 s on 4 vCPUs (Intel Xeon).", "r²SCAN single point, 5 runs (6 atoms): from 6 s (96 k-points, spin-polarised) to 18 s (864 k-points) on 4 vCPUs (AMD EPYC), summing to 49 s.", "r²SCAN relaxation, 2 runs (6 atoms): 8 s (405 k-points, 6 steps) and 11 s (864 k-points, 5 steps) on 16 vCPUs (AMD EPYC).", "r²SCAN single point with band energies (6 atoms, 486 k-points, bands at 546 k-points): 9 s on 16 vCPUs (AMD EPYC).", "Together these used 12 vCPU-minutes."]}}